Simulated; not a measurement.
{"formula": "Ge5Si11", "space_group": "P1", "property": "point defect", "of": {"defect": "Sn on Ge's site", "site": ["Ge", "1a", 0.4946, 0.4347, 0.6924]}, "method": {"name": "r²SCAN supercell at one k-point, searched from several starting structures in PBEsol, corrected for its size, and set against HSE06's band edges", "program": "VASP 6.6.1, with our DFT code for the band edges and the permittivity, and pydefect 0.10.1 for the correction", "known_error": "This sort of defect wasn't checked systematically, but donors' levels deeper than 0.1 eV were 0.4 eV from measured ones on average, and anion vacancies' 0.6 eV; formation energies were 0.5 eV off for Schottky and Frenkel pairs, nearly all in halides, and a like calculation of neutral oxygen vacancies was 0.8 eV off."}, "notes": ["An electron that might trap itself beside it wasn't sought. Only the nearest neighbours are listed, so longer bonds may be left out."], "values": {"host_band_gap_eV": 1.08, "stable_charges": [0], "transition_levels": [], "formation_energy_with_fermi_level_at_valence_band_top_eV": {"0": 0.44}, "formation_energy_with_fermi_level_in_mid_gap_eV": 0.44, "growth_for_these_energies": {"favours_the_defect": "most", "chemical_potentials_from_elements_at_0_K_eV": {"Sn": 0.0, "Ge": 0.0}, "in_equilibrium_with": ["the phases into which the crystal would decompose, in its place", "elemental Si", "elemental Sn"]}}, "structure": {"cell": {"a": 6.746, "b": 10.303, "c": 10.304, "alpha": 81.78, "beta": 83.73, "gamma": 70.9}, "sites": [["Ge", "1a", 0, 0, 0], ["Ge", "1a", 0.0012, 0.2508, 0.2502], ["Ge", "1a", 0.0026, 0.8747, 0.3741], ["Ge", "1a", 0.3693, 0.6746, 0.7389], ["Ge", "1a", 0.3714, 0.4253, 0.4812], ["Ge", "1a", 0.3719, 0.0438, 0.6136], ["Ge", "1a", 0.4946, 0.4347, 0.6924], ["Ge", "1a", 0.5025, 0.1852, 0.4356], ["Ge", "1a", 0.8723, 0.7317, 0.5513], ["Ge", "1a", 0.8784, 0.3564, 0.674], ["Si", "1a", 0.0007, 0.6251, 0.1264], ["Si", "1a", 0.0001, 0.375, 0.8794], ["Si", "1a", 0.3711, 0.2931, 0.8656], ["Si", "1a", 0.3738, 0.547, 0.1103], ["Si", "1a", 0.3793, 0.17, 0.2312], ["Si", "1a", 0.3799, 0.7965, 0.3584], ["Si", "1a", 0.379, 0.9192, 0.9876], ["Si", "1a", 0.4967, 0.8105, 0.562], ["Si", "1a", 0.4994, 0.3132, 0.0637], ["Si", "1a", 0.4984, 0.0608, 0.8182], ["Si", "1a", 0.5018, 0.9369, 0.188], ["Si", "1a", 0.502, 0.5654, 0.3093], ["Si", "1a", 0.5016, 0.6868, 0.9424], ["Si", "1a", 0.8707, 0.2367, 0.0467], ["Si", "1a", 0.8692, 0.9836, 0.7971], ["Si", "1a", 0.8729, 0.8577, 0.1716], ["Si", "1a", 0.8732, 0.4874, 0.2966], ["Si", "1a", 0.874, 0.608, 0.9261], ["Si", "1a", 0.878, 0.1089, 0.4239], ["Si", "1a", 0.9922, 0.7503, 0.7564], ["Si", "1a", 0.9958, 0.4991, 0.4983], ["Si", "1a", 0.9956, 0.1209, 0.6269]], "relaxed_in": "r²SCAN", "starting_structure": "a calculated one from the Open Quantum Materials Database"}, "ground_state": {"method": "r²SCAN", "program": "our DFT code", "energy_above_hull_meV_per_atom": 7, "magnetic_order": "none"}, "notes_on_the_results": {"notes": ["Charges from +2 to −2 were calculated, in a supercell of 64 atoms whose images lie 10.3 Å apart. There, at one mean-value k-point, away from Γ, VASP relaxed 15 defect structures with PBEsol, and then, with r²SCAN, the best at each charge that the defect held. A relaxation stops, often at its first step in the second functional, once it is predicted to gain under 4 meV more in the first or 8 meV in the second, and that gain is counted. One that runs out of steps may have up to 50 meV left. The size correction (after Kumagai and Oba) uses a static permittivity of 12.6 to 12.7 by axis. Of three sites it is on the one that is lowest at a charge of 0, by 0.07 and 0.07 eV in PBEsol. Its other charges were started only there, and on another site its levels may differ. Of the ten sites that Ge has, only three were calculated.", "Aligned by the mean electrostatic potential, HSE06's valence-band top lies 0.22 eV below r²SCAN's, and its conduction-band bottom 0.11 eV above r²SCAN's, whose gap is 0.75 eV with the supercell's settings. Unless it is said below, a deep level stays put while those edges move, so its depth changes by that edge's shift.", "The defect is neutral at every Fermi level, with no level in the gap.", "At a charge of 0, it has 1 Si at 2.54 Å and 3 Ge at 2.57 Å, where Ge had 1 Si at 2.39 Å and 3 Ge at 2.44 Å.", "These energies put the crystal 7 meV per atom above its competing phases of other formulas, which is within the functional's error, so it is taken as level with them, which narrows the chemical potentials' range or fixes them.", "The remaining notes are on the crystal's structure and ground state.", "At its size, the gap in r²SCAN is typically 20 to 40% too narrow, by our tests, and can be under half the real one."]}, "run_times": {"this_property": ["Our DFT code, r²SCAN single point (32 atoms, 18 k-points): 14 s on 16 vCPUs (AMD EPYC).", "Our DFT code, HSE06 single point with band energies (32 atoms, 16 k-points, bands at 7 k-points): 7.6 min on 32 vCPUs (AMD EPYC).", "Our DFT code, r²SCAN single point with band energies (32 atoms, 32 k-points, bands at 4 k-points): 20 s on 16 vCPUs (AMD EPYC).", "Our DFT code, r²SCAN DFPT Γ-point phonons, permittivity and Born charges with their ground state (32 atoms, 40 k-points, 105-point k-mesh for the density and further k-points of its own for the field's response): 24 min on 16 vCPUs (AMD EPYC).", "pydefect, finite-size charge corrections, 12 runs: 2 to 3 s each on 4 vCPUs (AMD EPYC), summing to 28 s.", "Its runs, timed or not, include those on the perfect crystal, and any on an element, but not those behind its hull of competing phases."]}}